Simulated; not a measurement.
{"subject": "A step of wet etching: the Ge–H bond of Ge(SiH₃)F₂–H, attacked in water by water, with 3 further water molecules", "context": "The cluster is a free molecule that stands for one site of SiGe, with no lattice to hold it. The etchant is met in rinses and every aqueous bath. Clusters and etchants are crossed systematically, so this needn't be a workable etch, and one step's rate isn't a film's etch rate.", "cluster_smiles": "[F][Ge:1]([F])([SiH3])[H:2]", "etchant_smiles": "[OH2:3]", "numbered_atoms": "1 is the centre, 2 leaves it, and 3 or an atom like it attacks. Protons on N, O, S and halogens are free to move, so the names are of the starting forms.", "total_charge": 0, "method": {"search": "A learned potential (OrbMol-v2), with a correction for the solvent that we fitted to DFT, searched at random for the complexes, intermediates and saddles, with protons passing directly or by way of the other molecules. It kept only paths on which the named etchant breaks the named bond, though a water may bind the centre too, and which leave the cluster's other bonds whole. So an attack by another of the molecules, on another bond or on a capping group may be faster. Most of that search ran on a quicker network that we taught to copy the potential, which then refined the lowest. All structures are closed shells, so no path by way of radicals, or of the solid's own electrons and holes, was searched.", "structures_and_vibrations": "B3LYP-D4 in PySCF, in a C-PCM continuum of water with SMD's radii (but at least 2 Å for metals), then converged the lowest candidates, followed each saddle downhill to both its ends by relaxations in short steps, and gave the vibrations, by differences of its forces. Its basis is def2-SVP on H to F, and def2-TZVP on heavier atoms without the main groups' f functions, with diffuse functions on N, chalcogens and halogens. Every structure, vibration and energy here is from DFT or beyond. ", "energies": "Final energies are single points by PySCF, in the def2-TZVPD basis with density fitting, in SMD's continuum of water at 25 °C, with SMD18's radii for Br and I and at least 2 Å for each metal. Elements past Kr have def2's scalar-relativistic core potentials, and there is no other relativity, no spin–orbit coupling and no counterpoise correction. The second continuum is C-PCM, with 1.2 times the van der Waals radii (1.32 Å for H, and at least 2.4 Å for metals) and no surface tensions. The values in a vacuum are on the same structures. There most ions with two or more negative charges don't bind their last electrons, which only the basis holds in. CCSD(T) is a composite estimate of its basis limit in a vacuum, with ωB97M-V's solvation energy added: Hartree–Fock in quadruple zeta, MP2's correlation extrapolated from triple and quadruple zeta (both by PySCF), and Psi4's DLPNO-CCSD(T) less its local MP2 in triple zeta, with its normal cut-offs, but for a tight one on pairs and looser ones on triples. The bases are jun-cc-pV(n+d)Z for H, B to F and Al to Cl, cc-pwCVnZ for the d block, and aug-cc-pwCVnZ less its highest diffuse shell for the heavier p block, with core potentials from Cu on. The d block's outer cores and the heavier p block's d shells are correlated, and other cores are frozen. On 14 small reactions of ours, the local approximation was 0.014 eV (0.6% of their mean size) from canonical CCSD(T) on average, and at most 0.04 eV (3%), and bound every complex a little too weakly.", "charges_and_bond_orders": "Charges, Wiberg's bond orders (both in intrinsic atomic orbitals) and frontier levels are ωB97M-V's in SMD. Atoms are numbered by their lines in that point's own structure, and angles are in degrees.", "free_energies": "A free energy adds to each method's energy the zero-point and thermal terms of a rigid rotor and harmonic oscillator, with Grimme's free-rotor entropy for soft modes, at 1 mol/L. Each state is the lowest arrangement that was found for it, with no symmetry number or entropy of conformers, so values are for one bond. Changes of conformer and of hydrogen bonds, the moves of protons away from an intermediate's centre or within the reactants' and products' complexes, and a metal's uptake of water are all taken to be fast.", "barriers_and_rates": "The barrier is the largest rise in free energy along the path, from the separate reactants, their complex, or any intermediate that is reached before that rise's top. B3LYP-D4, with estimated thermal terms, judges which minima off the path are so reached. But where such a minimum seemed deep enough to raise the barrier, and its way in lay within about 30 kJ/mol of that top, ωB97M-V at 25 °C settles it for all methods. Every method's barrier is along the path that is lowest by ωB97M-V, which needn't be its own lowest. Rates are Eyring's, with no tunnelling or recrossing. The continuum is that of pure water at 25 °C at every temperature, which is a rough stand-in for a hot or concentrated bath, and its own entropy is counted in the energy. Bringing molecules together costs a gas's entropy here, so a barrier from the separate reactants probably grows too fast with temperature, by roughly 15 kJ/mol in 100 K, and these rates give no reliable activation energy."}, "known_errors": "These calculations missed their check against measurements, in every method. On 31 measured rates of molecules in water, ωB97M-V's barriers are 13 kJ/mol (17%) off on average, which is over a hundredfold in rate. It orders 49 of 53 clearly different pairs of molecules' rates rightly, but its differences are about as far off as the measured ones are large. Against 19 etch rates of Si, Ge and their compounds, each taken as one site's barrier, it's 27 kJ/mol (30%) off, and orders only 16 of 21 clear pairs rightly, so it doesn't predict selectivities. Its 22 activation energies are 30 kJ/mol (51%) too low on average. No molecule tested an oxidation, fluoride's attack on Si, or any bond of Si or Ge but Si–O, and nothing tested HfO₂, ZrO₂, a low-k film or any III–V compound but AlN. For bonds of Ge, ωB97M-V rightly makes SiGe slower than Si in TMAH, but with a barrier 40 kJ/mol (46%) too high. That of Ge in H₂O₂ is 57 (83%) too high, which wrongly makes it slower than Si there, though it really etches far faster. In our own tests, three new searches in place of the one, with an earlier and less thorough way of following them up, moved 102 barriers by 4 kJ/mol (6%) on average, 13 of them by over 10, and by at most 26. Converging and vibrating the structures again in a triple-zeta basis on every atom moved 21 smaller cases' barriers by 1.2 kJ/mol (1.4%) on average, and by at most 4. The forces leave out the grid's response. Adding it, on a finer grid, moved 34 structures' free energies by 0.3 kJ/mol on average (0.4% of a typical barrier), and by at most 3.", "separate_reactants": {"about": "The zero of every level is the cluster alone at 1 mol/L, and the etchant together with its waters at 13.8 mol/L, which is pure water's 55.3 shared among such clusters, each in the continuum.", "cluster": {"centre": "Ge2", "centre's_charge": 1.15, "centre's_neighbours": [{"atoms": "Ge2–H5", "group": "H, which leaves", "length_ang": 1.532, "bond_order": 0.91, "charge": -0.08}, {"atoms": "Ge2–F1", "group": "F", "length_ang": 1.792, "bond_order": 0.61, "charge": -0.59, "hydrogen_bonds_accepted": 0, "angle_from_the_leaving_atom": 105}, {"atoms": "Ge2–F3", "group": "F", "length_ang": 1.792, "bond_order": 0.61, "charge": -0.59, "hydrogen_bonds_accepted": 0, "angle_from_the_leaving_atom": 105}, {"atoms": "Ge2–Si4", "group": "SiH₃", "length_ang": 2.399, "bond_order": 0.94, "charge": 0.45, "angle_from_the_leaving_atom": 128}], "highest_filled_eV": -10.631, "lowest_empty_eV": 1.048}, "etchant_with_its_waters": {"molecules": "4 H₂O", "highest_filled_eV": -11.552}}, "mechanism": "associative: the centre takes a new group, and the bond breaks afterwards", "lowest_path_found": [{"point": "the reactants' complex", "molecules": "GeSiH₄F₂ + 4 H₂O", "free_energy_at_25_C_kJ_per_mol": {"ωB97M-V": 18.4, "PBE0-D3(BJ)": 21.0, "r²SCAN-D4": 16.6, "LC-ωPBE-D3(BJ)": 22.1, "CCSD(T)": 24.0, "ωB97M-V in C-PCM": 18.6}, "energy_without_thermal_terms_by_ωB97M-V_kJ_per_mol": -29.3, "centre": "Ge2", "centre's_charge": 1.11, "centre's_neighbours": [{"atoms": "Ge2–H5", "group": "H, which leaves", "length_ang": 1.527, "bond_order": 0.91, "charge": -0.08}, {"atoms": "Ge2–F1", "group": "F", "length_ang": 1.819, "bond_order": 0.56, "charge": -0.62, "hydrogen_bonds_accepted": 0, "angle_from_the_leaving_atom": 101}, {"atoms": "Ge2–F3", "group": "F", "length_ang": 1.802, "bond_order": 0.59, "charge": -0.58, "hydrogen_bonds_accepted": 1, "angle_from_the_leaving_atom": 107}, {"atoms": "Ge2–Si4", "group": "SiH₃", "length_ang": 2.391, "bond_order": 0.94, "charge": 0.45, "angle_from_the_leaving_atom": 132}]}, {"point": "saddle 1", "what": "Between the two ends of its descents, Ge2–O9 forms and H19 moves from O9 to O6.", "unstable_mode_per_cm": "101i", "that_mode_mostly_changes": ["Ge2–O9"], "free_energy_at_25_C_kJ_per_mol": {"ωB97M-V": 59.5, "PBE0-D3(BJ)": 60.1, "r²SCAN-D4": 54.7, "LC-ωPBE-D3(BJ)": 62.1, "CCSD(T)": 72.1, "ωB97M-V in C-PCM": 60.0}, "energy_without_thermal_terms_by_ωB97M-V_kJ_per_mol": 12.3, "centre": "Ge2", "centre's_charge": 1.11, "centre's_neighbours": [{"atoms": "Ge2–H5", "group": "H, which leaves", "length_ang": 1.551, "bond_order": 0.88, "charge": -0.13}, {"atoms": "Ge2–F1", "group": "F", "length_ang": 1.829, "bond_order": 0.56, "charge": -0.62, "hydrogen_bonds_accepted": 0, "angle_from_the_leaving_atom": 92}, {"atoms": "Ge2–F3", "group": "F", "length_ang": 1.848, "bond_order": 0.53, "charge": -0.59, "hydrogen_bonds_accepted": 1, "angle_from_the_leaving_atom": 91}, {"atoms": "Ge2–Si4", "group": "SiH₃", "length_ang": 2.4, "bond_order": 0.94, "charge": 0.42, "angle_from_the_leaving_atom": 119}, {"atoms": "Ge2–O9", "group": "OH₂", "length_ang": 2.213, "bond_order": 0.3, "charge": -0.72, "hydrogen_bonds_accepted": 0, "angle_from_the_leaving_atom": 151}]}, {"point": "intermediate 1", "what": "an adduct", "molecules": "GeSiH₅OF₂⁻ + H₃O⁺ + 2 H₂O", "free_energy_at_25_C_kJ_per_mol": {"ωB97M-V": 34.1, "PBE0-D3(BJ)": 29.1, "r²SCAN-D4": 22.2, "LC-ωPBE-D3(BJ)": 30.9, "CCSD(T)": 48.7, "ωB97M-V in C-PCM": 40.2}, "energy_without_thermal_terms_by_ωB97M-V_kJ_per_mol": -17.8, "centre": "Ge2", "centre's_charge": 1.09, "centre's_neighbours": [{"atoms": "Ge2–H5", "group": "H, which leaves", "length_ang": 1.534, "bond_order": 0.9, "charge": -0.12}, {"atoms": "Ge2–F1", "group": "F", "length_ang": 1.973, "bond_order": 0.38, "charge": -0.65, "hydrogen_bonds_accepted": 1, "angle_from_the_leaving_atom": 89}, {"atoms": "Ge2–F3", "group": "F", "length_ang": 1.931, "bond_order": 0.42, "charge": -0.69, "hydrogen_bonds_accepted": 0, "angle_from_the_leaving_atom": 92}, {"atoms": "Ge2–Si4", "group": "SiH₃", "length_ang": 2.39, "bond_order": 0.94, "charge": 0.4, "angle_from_the_leaving_atom": 130}, {"atoms": "Ge2–O8", "group": "OH", "length_ang": 1.857, "bond_order": 0.65, "charge": -0.81, "hydrogen_bonds_accepted": 1, "angle_from_the_leaving_atom": 114}]}, {"point": "saddle 2", "what": "Between the two ends of its descents, Ge2–H5 breaks and H16 moves from O7 to H5.", "unstable_mode_per_cm": "632i", "that_mode_mostly_changes": ["O7–H16", "H5–H16"], "free_energy_at_25_C_kJ_per_mol": {"ωB97M-V": 118.9, "PBE0-D3(BJ)": 106.7, "r²SCAN-D4": 88.9, "LC-ωPBE-D3(BJ)": 121.8, "CCSD(T)": 134.0, "ωB97M-V in C-PCM": 118.7}, "energy_without_thermal_terms_by_ωB97M-V_kJ_per_mol": 81.1, "centre": "Ge2", "centre's_charge": 1.3, "centre's_neighbours": [{"atoms": "Ge2–H5", "group": "H₂, which leaves", "length_ang": 1.868, "bond_order": 0.32, "charge": -0.23}, {"atoms": "Ge2–F1", "group": "F", "length_ang": 1.809, "bond_order": 0.56, "charge": -0.57, "hydrogen_bonds_accepted": 1, "angle_from_the_leaving_atom": 86}, {"atoms": "Ge2–F3", "group": "F", "length_ang": 1.849, "bond_order": 0.51, "charge": -0.64, "hydrogen_bonds_accepted": 0, "angle_from_the_leaving_atom": 174}, {"atoms": "Ge2–Si4", "group": "SiH₃", "length_ang": 2.397, "bond_order": 0.9, "charge": 0.46, "angle_from_the_leaving_atom": 86}, {"atoms": "Ge2–O8", "group": "OH", "length_ang": 1.809, "bond_order": 0.74, "charge": -0.83, "hydrogen_bonds_accepted": 1, "angle_from_the_leaving_atom": 86}], "other_changing_bonds": [{"atoms": "H5–H16", "length_ang": 0.954, "bond_order": 0.47}, {"atoms": "O7–H16", "length_ang": 1.319, "bond_order": 0.34}]}, {"point": "the products' complex", "molecules": "GeSiH₆O₂F₂ + H₂ + 2 H₂O", "free_energy_at_25_C_kJ_per_mol": {"ωB97M-V": 0.6, "PBE0-D3(BJ)": 8.5, "r²SCAN-D4": -7.3, "LC-ωPBE-D3(BJ)": 5.5, "CCSD(T)": 11.0, "ωB97M-V in C-PCM": -2.0}, "energy_without_thermal_terms_by_ωB97M-V_kJ_per_mol": -30.1, "centre": "Ge2", "centre's_charge": 1.4, "centre's_neighbours": [{"atoms": "Ge2–H5", "group": "H₂, which leaves", "length_ang": 4.111, "bond_order": 0, "charge": 0.0}, {"atoms": "Ge2–F1", "group": "F", "length_ang": 1.787, "bond_order": 0.6, "charge": -0.59, "hydrogen_bonds_accepted": 0}, {"atoms": "Ge2–F3", "group": "F", "length_ang": 1.844, "bond_order": 0.53, "charge": -0.64, "hydrogen_bonds_accepted": 0}, {"atoms": "Ge2–Si4", "group": "SiH₃", "length_ang": 2.391, "bond_order": 0.91, "charge": 0.44}, {"atoms": "Ge2–O7", "group": "OH₂", "length_ang": 2.197, "bond_order": 0.28, "charge": -0.72, "hydrogen_bonds_accepted": 0}, {"atoms": "Ge2–O8", "group": "OH", "length_ang": 1.803, "bond_order": 0.74, "charge": -0.83, "hydrogen_bonds_accepted": 1}], "imaginary_modes_counted_as_real_per_cm": ["84i"]}], "barrier": {"at_25_C_kJ_per_mol": {"ωB97M-V": 118.9, "PBE0-D3(BJ)": 106.7, "r²SCAN-D4": 88.9, "LC-ωPBE-D3(BJ)": 121.8, "CCSD(T)": 134.0, "ωB97M-V in C-PCM": 118.7}, "range_over_the_methods_kJ_per_mol": 45.1, "that_range_as_percent_of_ωB97M-V's_barrier": 38, "by_ωB97M-V_it_runs": "from the separate reactants to saddle 2", "its_parts_by_ωB97M-V_kJ_per_mol": {"energy_in_a_vacuum": 66.2, "the_continuum": 14.9, "zero_point_energy": -6.0, "thermal_enthalpy": -0.4, "minus_T_times_entropy": 44.2}, "the_same_rise_by_the_structures'_B3LYP-D4_kJ_per_mol": 119.9}, "rates": [{"celsius": 25, "barrier_by_ωB97M-V_kJ_per_mol": 118.9, "log10_of_the_rate_per_second_in_pure_water": {"ωB97M-V": -8.0, "PBE0-D3(BJ)": -5.9, "r²SCAN-D4": -2.8, "LC-ωPBE-D3(BJ)": -8.5, "CCSD(T)": -10.7, "ωB97M-V in C-PCM": -8.0}}, {"celsius": 80, "barrier_by_ωB97M-V_kJ_per_mol": 127.5, "log10_of_the_rate_per_second_in_pure_water": {"ωB97M-V": -6.0, "PBE0-D3(BJ)": -4.2, "r²SCAN-D4": -1.6, "LC-ωPBE-D3(BJ)": -6.4, "CCSD(T)": -8.2, "ωB97M-V in C-PCM": -6.0}}, {"celsius": 160, "barrier_by_ωB97M-V_kJ_per_mol": 140.0, "log10_of_the_rate_per_second_in_pure_water": {"ωB97M-V": -3.9, "PBE0-D3(BJ)": -2.5, "r²SCAN-D4": -0.3, "LC-ωPBE-D3(BJ)": -4.3, "CCSD(T)": -5.8, "ωB97M-V in C-PCM": -3.9}}], "another_path": {"mechanism": "direct: no adduct of the new group was found to lie on the path", "points": ["the reactants' complex", {"point": "saddle 3", "what": "Between the two ends of its descents, Ge2–O7 forms, Ge2–H5 breaks, H13 moves from O9 to O6, H18 moves from O8 to H5, H19 moves from O7 to O9 and H20 moves from O6 to O8.", "unstable_mode_per_cm": "723i", "that_mode_mostly_changes": ["O8–H18", "H5–H18"], "free_energy_at_25_C_kJ_per_mol": {"ωB97M-V": 124.8, "PBE0-D3(BJ)": 111.4, "r²SCAN-D4": 94.8, "LC-ωPBE-D3(BJ)": 124.2, "CCSD(T)": 142.5, "ωB97M-V in C-PCM": 124.5}, "energy_without_thermal_terms_by_ωB97M-V_kJ_per_mol": 87.8, "centre": "Ge2", "centre's_charge": 1.3, "centre's_neighbours": [{"atoms": "Ge2–H5", "group": "H, which leaves", "length_ang": 1.803, "bond_order": 0.36, "charge": -0.24}, {"atoms": "Ge2–F1", "group": "F", "length_ang": 1.799, "bond_order": 0.58, "charge": -0.6, "hydrogen_bonds_accepted": 0, "angle_from_the_leaving_atom": 86}, {"atoms": "Ge2–F3", "group": "F", "length_ang": 1.861, "bond_order": 0.5, "charge": -0.65, "hydrogen_bonds_accepted": 0, "angle_from_the_leaving_atom": 174}, {"atoms": "Ge2–Si4", "group": "SiH₃", "length_ang": 2.397, "bond_order": 0.9, "charge": 0.44, "angle_from_the_leaving_atom": 88}, {"atoms": "Ge2–O7", "group": "OH", "length_ang": 1.814, "bond_order": 0.72, "charge": -0.84, "hydrogen_bonds_accepted": 1, "angle_from_the_leaving_atom": 86}], "other_changing_bonds": [{"atoms": "H5–H18", "length_ang": 0.973, "bond_order": 0.42}, {"atoms": "O6–H20", "length_ang": 1.579, "bond_order": 0.17}, {"atoms": "O8–H18", "length_ang": 1.276, "bond_order": 0.38}]}, "the products' complex"], "barrier_at_25_C_kJ_per_mol": {"ωB97M-V": 124.8, "PBE0-D3(BJ)": 111.4, "r²SCAN-D4": 94.8, "LC-ωPBE-D3(BJ)": 124.2, "CCSD(T)": 142.5, "ωB97M-V in C-PCM": 124.5}}, "other_minima": [{"point": "intermediate 2", "what": "an adduct", "molecules": "GeSiH₆OF₂ + 3 H₂O", "free_energy_at_25_C_kJ_per_mol": {"ωB97M-V": 15.8, "PBE0-D3(BJ)": 19.0, "r²SCAN-D4": 13.3, "LC-ωPBE-D3(BJ)": 20.4, "CCSD(T)": 23.9, "ωB97M-V in C-PCM": 14.3}, "energy_without_thermal_terms_by_ωB97M-V_kJ_per_mol": -33.0, "centre": "Ge2", "centre's_charge": 1.09, "centre's_neighbours": [{"atoms": "Ge2–H5", "group": "H, which leaves", "length_ang": 1.528, "bond_order": 0.91, "charge": -0.09}, {"atoms": "Ge2–F1", "group": "F", "length_ang": 1.815, "bond_order": 0.57, "charge": -0.58, "hydrogen_bonds_accepted": 1, "angle_from_the_leaving_atom": 109}, {"atoms": "Ge2–F3", "group": "F", "length_ang": 1.855, "bond_order": 0.51, "charge": -0.65, "hydrogen_bonds_accepted": 0, "angle_from_the_leaving_atom": 97}, {"atoms": "Ge2–Si4", "group": "SiH₃", "length_ang": 2.39, "bond_order": 0.94, "charge": 0.45, "angle_from_the_leaving_atom": 133}, {"atoms": "Ge2–O7", "group": "OH₂", "length_ang": 2.276, "bond_order": 0.27, "charge": -0.75, "hydrogen_bonds_accepted": 0, "angle_from_the_leaving_atom": 82}]}], "net_reaction": {"about": "That bond's reaction with the neutral reagent, between separate molecules in the continuum with no explicit water, each at 1 mol/L but for water, which is pure. Against eight measured equilibria, ωB97M-V's net reactions are 28 kJ/mol (109%) too favourable for the four in which HF replaces a borate's OH, and 6 (47%) off on average for the rest.", "smiles": "O + [F][GeH]([F])[SiH3] >> [H][H] + [OH][Ge]([F])([F])[SiH3]", "free_energy_at_25_C_kJ_per_mol": {"ωB97M-V": -24.3, "PBE0-D3(BJ)": -18.8, "r²SCAN-D4": -31.9, "LC-ωPBE-D3(BJ)": -19.9, "CCSD(T)": -23.1, "ωB97M-V in C-PCM": -31.6}, "energy_without_thermal_terms_by_ωB97M-V_kJ_per_mol": -10.5}, "other_saddles_or_held_points": {"about": "These are the structures' own B3LYP-D4 energies, with no thermal terms, above the reactants' complex. None is on the paths above.", "list": [{"between": ["the reactants' complex", "intermediate 2"], "is_a_saddle": false, "energy_kJ_per_mol": 7.8, "changing_bonds_ang": ["Ge–O 3.46"]}, {"between": ["the products' complex", "intermediate 2"], "is_a_saddle": true, "energy_kJ_per_mol": 116.7, "changing_bonds_ang": ["Ge–H 1.79", "H–H 0.96", "O–H 1.59", "O–H 1.29"]}]}, "starts_in_the_search": 8823, "series": ["Ge–H, with F or SiH₃ on the centre, in which what changes is the number of SiH₃ groups on the centre", "Ge(SiH₃)–H, with H or F on the centre, in which what changes is the number of F groups on the centre", "Ge(SiH₃)F₂–H with each etchant"], "structures_ang": {"the separate cluster": ["F -2.261 0.226 0.529", "Ge -0.647 0.895 0.132", "F -0.197 1.539 1.743", "Si 0.812 -0.946 -0.356", "H -0.934 2.135 -0.721", "H 2.183 -0.404 -0.483", "H 0.347 -1.556 -1.623", "H 0.698 -1.888 0.780"], "the reactants' complex": ["F 1.473 -2.605 2.140", "Ge 0.926 -1.599 0.727", "F 0.434 -0.183 1.728", "Si -1.019 -2.715 -0.103", "H 2.268 -1.257 0.085", "O 0.242 0.010 -1.182", "O -1.940 1.509 -0.639", "O 1.809 2.267 -0.753", "O -0.163 2.536 1.214", "H -0.779 -3.053 -1.524", "H -2.153 -1.773 0.041", "H -1.244 -3.939 0.700", "H -0.629 0.479 -1.074", "H 0.246 -0.355 -2.080", "H -2.641 1.022 -0.179", "H -1.429 1.964 0.075", "H 2.666 2.019 -0.373", "H 1.371 1.413 -0.977", "H 0.576 2.605 0.565", "H -0.013 1.657 1.608"], "saddle 1": ["F 3.383 1.008 0.323", "Ge 2.268 -0.353 -0.174", "F 1.575 -0.709 -1.850", "Si 0.694 -0.908 1.550", "H 3.457 -1.313 -0.435", "O -1.446 1.144 -1.074", "O -1.071 -1.345 -2.233", "O -2.690 1.078 1.410", "O 1.126 1.477 -0.669", "H -0.524 -1.451 0.908", "H 0.380 0.320 2.317", "H 1.310 -1.928 2.434", "H -1.900 1.074 -0.202", "H -1.459 0.236 -1.460", "H -0.104 -1.234 -2.118", "H -1.306 -2.084 -1.650", "H -3.025 0.193 1.624", "H -2.036 1.260 2.104", "H 0.129 1.372 -0.815", "H 1.240 2.163 0.009"], "intermediate 1": ["F -1.502 -1.477 -1.094", "Ge -0.623 -1.867 0.628", "F 0.108 -2.099 2.400", "Si 1.573 -1.604 -0.281", "H -1.486 -3.128 0.762", "O 1.527 2.560 0.601", "O -0.890 1.804 0.015", "O -1.452 -0.328 1.253", "O -0.956 0.762 -2.318", "H 1.550 -1.343 -1.740", "H 2.359 -2.836 -0.015", "H 2.227 -0.463 0.411", "H 1.573 3.022 1.454", "H 2.109 1.788 0.704", "H 0.056 2.091 0.251", "H -0.900 1.493 -0.966", "H -1.116 0.950 0.567", "H -1.250 -0.239 2.200", "H -1.704 1.050 -2.864", "H -1.202 -0.135 -1.968"], "saddle 2": ["F 0.795 1.552 0.467", "Ge 1.265 0.170 -0.602", "F 3.023 0.358 -0.060", "Si 1.522 0.523 -2.959", "H -0.561 0.019 -0.966", "O -1.533 2.109 1.854", "O -2.243 -0.134 0.556", "O 1.077 -1.402 0.274", "O -1.028 -2.113 1.864", "H 0.747 1.748 -3.267", "H 2.951 0.675 -3.314", "H 0.917 -0.662 -3.609", "H -1.410 2.022 2.812", "H -0.634 2.039 1.475", "H -2.095 0.680 1.115", "H -1.260 -0.042 -0.320", "H -1.923 -0.903 1.111", "H 1.937 -1.685 0.627", "H -1.322 -3.007 1.633", "H -0.225 -1.949 1.310"], "the products' complex": ["F 1.657 1.735 1.623", "Ge 0.901 1.305 0.062", "F 1.708 2.736 -0.775", "Si 1.757 -0.515 -1.231", "H 2.090 -1.682 2.625", "O -2.557 0.456 -1.486", "O -0.148 -0.136 1.348", "O -0.753 2.012 -0.065", "O -1.902 -1.656 0.090", "H 0.585 -1.190 -1.832", "H 2.665 0.024 -2.267", "H 2.469 -1.411 -0.293", "H -2.235 -0.967 -0.542", "H -1.918 1.059 -1.036", "H -0.815 -0.751 0.911", "H 1.654 -1.677 3.251", "H -0.702 2.877 -0.506", "H -2.228 0.375 -2.394", "H 0.440 -0.694 1.884", "H -2.668 -1.899 0.633"], "saddle 3": ["F 0.739 2.377 -1.623", "Ge 1.330 1.039 -0.576", "F 2.741 2.115 -0.014", "Si 2.614 -0.781 -1.463", "H -0.149 0.154 -1.106", "O -3.002 -0.865 1.136", "O 0.547 1.117 1.058", "O -2.307 0.708 -0.810", "O -0.519 -1.143 2.169", "H 2.157 -1.986 -0.731", "H 2.260 -0.883 -2.898", "H 4.065 -0.556 -1.279", "H -2.116 -1.065 1.541", "H -3.339 -1.714 0.810", "H -0.028 -1.902 1.821", "H 1.134 1.576 1.682", "H -2.345 1.619 -0.469", "H -1.070 0.435 -0.960", "H -0.087 -0.350 1.765", "H -2.625 0.104 -0.053"], "intermediate 2": ["F -1.217 0.524 -0.997", "Ge -1.470 -1.128 -0.290", "F -3.174 -1.215 -1.019", "Si -2.025 -1.094 2.034", "H -0.833 -2.175 -1.203", "O 1.376 1.560 1.366", "O 0.672 -0.921 0.454", "O 1.132 1.891 -1.387", "O 2.339 -0.594 -1.685", "H -3.493 -0.977 2.190", "H -1.338 0.065 2.649", "H -1.539 -2.360 2.634", "H 0.670 2.031 1.834", "H 1.341 1.900 0.443", "H 1.288 -0.944 -0.323", "H 0.883 -0.057 0.896", "H 1.091 2.668 -1.964", "H 0.226 1.518 -1.369", "H 2.049 -1.028 -2.502", "H 2.023 0.334 -1.762"]}, "run_times": ["search by a learned potential (OrbMol-v2) plus a model of solvation, 2 runs (12 to 20 atoms): 287 to 954 s each on 16 vCPUs (AMD EPYC).", "convergence of saddles, with the descents to their ends, by B3LYP-D4 in C-PCM water, in PySCF, 5 runs (20 atoms): 330 to 1,418 s each on 8 vCPUs (AMD EPYC, Intel Xeon).", "relaxation of the lowest candidates by B3LYP-D4 in C-PCM water, in PySCF, 5 runs (20 atoms): 142 to 312 s each on 8 vCPUs (AMD EPYC, Intel Xeon).", "vibrations by B3LYP-D4 in C-PCM water, in PySCF, 7 runs (20 atoms): 277 to 401 s each on 16 vCPUs (AMD EPYC, Intel Xeon).", "def2-TZVPD single points in PySCF, in four functionals in SMD water, and in ωB97M-V also in C-PCM and a vacuum, 13 runs (2 to 20 atoms): 5 to 518 s each on 4 vCPUs (AMD EPYC, Intel Xeon).", "search by a learned potential (OrbMol-v2) plus a model of solvation, 4 runs (2 to 9 atoms): 10 to 177 s each on 4 vCPUs (AMD EPYC).", "relaxation of the lowest candidates by B3LYP-D4 in C-PCM water, in PySCF, 5 runs (2 to 12 atoms): 12 to 133 s each on 4 vCPUs (AMD EPYC).", "vibrations by B3LYP-D4 in C-PCM water, in PySCF, 5 runs (2 to 12 atoms): 4 to 235 s each on 4 vCPUs (AMD EPYC, Intel Xeon)."]}